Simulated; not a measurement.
{"formula": "PbReO4Cl", "space_group": "Pmn2_1", "property": "effective masses", "method": {"name": "r²SCAN without spin–orbit coupling or phonons, as the bare bands' conductivity masses, averaged over each edge's carriers at 300 K", "program": "The DFT code and BoltzTraP2 26.3.1"}, "notes": ["A carrier's mass is the harmonic mean over directions.", "The distance to the next band is the least at one k-point, among the states within 0.1 eV of the edge.", "Spin–orbit coupling on its heavy atoms can change the masses markedly.", "Coordinates of k are in the reciprocal axes of the conventional cell.", "The remaining notes are on the crystal's structure and ground state.", "The gap in r²SCAN is typically 20 to 30% too narrow, by our tests.", "With spin–orbit coupling a gap in r²SCAN is usually too narrow, so it needn't be nearer the real one than the gap without."], "caution": "Some of these results are doubtful; see the notes after them.", "structure": {"cell": {"a": 5.719, "b": 9.446, "c": 4.515}, "sites": [["Pb", "2a", 0, 0.1774, 0], ["Re", "2a", 0, 0.6301, 0.0079], ["O", "2a", 0, 0.4559, 0.8926], ["O", "2a", 0, 0.6291, 0.3869], ["O", "4b", 0.2483, 0.2807, 0.3982], ["Cl", "2a", 0, 0.9632, 0.4337]], "relaxed_in": "r²SCAN", "starting_structure": "a measured one from the Crystallography Open Database"}, "values": {"electron_mass_mₑ": 4.6, "electron_masses_by_direction_mₑ": {"along a": 3.1, "along c": 5.2, "along b": 7.2}, "electron_density_of_states_mass_mₑ": 13, "effective_density_of_conduction_states_at_300_K_per_cm3": 1.2e+21, "conduction_bottom_at": "near k = (0.37, 0, 0.5)", "distance_to_the_next_conduction_band_eV": 0.0, "hole_mass_mₑ": 3.3, "hole_masses_by_direction_mₑ": {"along b": 1.6, "along a": 4.8, "along c": 10}, "hole_density_of_states_mass_mₑ": 4.0, "effective_density_of_valence_states_at_300_K_per_cm3": 2e+20, "valence_top_at": "Γ", "distance_to_the_next_valence_band_eV": 0.14}, "ground_state": {"method": "r²SCAN", "program": "dft", "energy_above_hull_meV_per_atom": 0, "magnetic_order": "none"}, "notes_on_the_results": {"notes": ["Two bands meet at the conduction bottom.", "HSE06 puts the conduction bottom near k = (0.32, 0.5, 0.35), so the electrons' masses may differ from these."], "on_the_method": {"known_error": "We have no test on bands as narrow as its electrons' and holes', whose masses depend strongly on the functional, and whose real carriers often hop as small polarons."}}, "run_times": {"this_property": ["r²SCAN single point with band energies, 3 runs (14 atoms, 40 k-points): from 20 s (bands at 1 k-point) to 47 s (bands at 48 k-points) on 4 vCPUs (AMD EPYC), summing to 94 s.", "r²SCAN single point with band energies, 4 runs (14 atoms, 40 k-points): from 33 s (bands at 250 k-points) to 50 s (bands at 320 k-points) on 16 vCPUs, summing to 2.9 min.", "BoltzTraP2, band interpolation and Boltzmann transport (14 atoms, 8 bands, 558 irreducible k-points): 19 s on 4 vCPUs (Intel Xeon).", "Together these used 53 vCPU-minutes."]}}